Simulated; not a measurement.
{"formula": "Cr2GeVTe6", "space_group": "R3", "property": "magnetic moments under pressure", "method": {"name": "r²SCAN+rVV10, from cells of slightly less and more volume with the shape and atoms relaxed, at 0 K", "program": "dft", "known_error": "In our tests of r²SCAN on three strongly magnetic metals, the net moment's fall with pressure was within 12% of the measured one in two of them, but three times too small in YFe₂, and in 29 crystals whose d ln m/d ln V was 1 or more, another meta-GGA found no magnetic order in half, and typically differed by a factor of two in the rest."}, "notes": ["The values leave out spin–orbit coupling.", "The remaining notes are on the crystal's structure and ground state.", "r²SCAN+rVV10 can give a metal moments that are too large, or that the real one lacks, and can choose the wrong order."], "caution": "Some of these results are doubtful; see the notes after them.", "values": {"log_moment_slope_with_log_volume": 0.72, "hydrostatic_bulk_modulus_GPa": 57.6}, "structure": {"cell": {"a": 7.007, "c": 18.335}, "sites": [["Cr", "3a", 0, 0, 0], ["Cr", "3a", 0, 0, 0.4986], ["Ge", "3a", 0, 0, 0.1895], ["V", "3a", 0, 0, 0.6845], ["Te", "9b", 0.0042, 0.6829, 0.0903], ["Te", "9b", 0.017, 0.367, 0.2601]], "relaxed_in": "r²SCAN+rVV10", "starting_structure": "a calculated one from the Alexandria database"}, "ground_state": {"method": "r²SCAN+rVV10", "program": "dft", "energy_above_hull_meV_per_atom": 109, "magnetic_order": "ferromagnetic"}, "notes_on_the_results": {"notes": ["With 2% less and more volume (steps of 0.02 in ln V), and the shape and atoms relaxed, in the same magnetic order, the pressure changes by +1.20 and −1.10 GPa, which is a bulk modulus of 57.6 GPa. Each 1% of volume changes a by 0.30% and c by 0.41%.", "The integral of the spin density's size, which is 1.10 μB per atom, changes by −1.43% when squeezed and by +1.45% when stretched, so d ln m/d ln V is 0.72. The net moment changes by −0.003 and +0.001 μB per formula unit.", "Its elastic constants didn't settle whether the structure is mechanically stable, and these results are for it with its symmetry kept."]}, "run_times": {"this_property": ["r²SCAN+rVV10 relaxation in a fixed cell, 5 runs (10 atoms, 7×7×7 k-mesh, spin-polarised): from 50 s (4 steps) to 94 s (5 steps) on 16 vCPUs, summing to 5.7 min."]}}